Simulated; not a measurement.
{"formula": "La3Rh2CuIn3", "space_group": "P-62m", "property": "electric field gradients and quadrupole couplings", "method": {"name": "r²SCAN", "program": "dft", "known_error": "In our tests on 74 crystals, 83 quadrupole couplings of various elements lay typically 10% from the measured ones, and within 25% four times in five, though small ones can be far off."}, "notes": ["Spin–orbit coupling is left out, which can move the gradients at and beside In. In our tests it moved some heavy elements' by next to nothing, and Bi's in Bi₂Se₃ by over half."], "caution": "Some of these results are doubtful; see the notes after them.", "structure": {"cell": {"a": 7.586, "c": 4.178}, "sites": [["La", "3f", 0.4193, 0, 0], ["Rh", "2d", "1/3", "2/3", 0.5], ["Cu", "1a", 0, 0, 0], ["In", "3g", 0.7593, 0, 0.5]], "relaxed_in": "r²SCAN", "starting_structure": "a calculated one from the Open Quantum Materials Database"}, "values": {"sites": null}, "ground_state": {"method": "r²SCAN", "program": "dft", "energy_above_hull_meV_per_atom": 0, "magnetic_order": "none"}, "notes_on_the_results": {"notes": ["The gradients are for atoms at rest. Vzz is the tensor's principal value of largest size, in 10²¹ V/m², and η its asymmetry. C_Q is the size of eQVzz/h, for ⁶³Cu, which has spin 3/2 and Q = −220 mb (Stone, IAEA, INDC(NDS)-0833, 2021). None is given as a value, since a gradient at Cu didn't settle.", "The gradient at Cu didn't settle, since its Vzz of about +0.07 changes by 0.11 on a coarser mesh of k-points.", "Vzz at other sites: La −8.96, Rh +13.0, In +2.34.", "At another element's site that isn't called unsure, a coarser mesh of k-points may change the gradient by up to a quarter, or by 0.04 × 10²¹ V/m² where it is small."]}, "run_times": {"this_property": ["r²SCAN single point with electric field gradients (9 atoms, 2,420 k-points): 29 s on 16 vCPUs (AMD EPYC).", "r²SCAN single point with electric field gradients (9 atoms, 1,215 k-points): 53 s on 4 vCPUs (AMD EPYC).", "Together these used 11 vCPU-minutes."]}}